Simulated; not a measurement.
{"title": "Solution and diffusion of N in amorphous W₂N", "host": "amorphous W₂N", "guest": "N", "method": "Plane-wave PAW DFT in VASP 6.6.1, as means over periodic cells of 100 to 120 atoms that learned potentials quenched. The learned potential PET-MAD-S 1.6 mapped the guest's sites and hops. r²SCAN chose among them, and relaxed the lowest site and the highest saddle. PBEsol and RPBE are single points on those structures, scaled to their own volumes of the host, and may themselves prefer others. The searches, relaxations and vibrations used 400 eV, the k-point (¼, ¼, ¼), Gaussian smearing of 0.15 eV and, for most elements, cheaper PAW files. The final single points used 500 eV, a shifted 2×2×2 mesh and smearing of 0.1 eV, extrapolated to none, with the files N_GW_new, W_sv. Atoms were moved without spin. r²SCAN's final run was repeated from starting moments for the glass alone, and for another structure if that or a rough test of its own gained over 0.01 eV. The lower counts, and the other methods have no spin. r²SCAN favours moments, so a few μB in a cell needn't mean that the real glass is magnetic. The potential's own forces on the glass alone were subtracted from it, and we added weak springs against the glass's rearrangements, which it puts too low. Sites and tops were ranked by DFT's single points, less the potential's estimate of their further relaxation, and it also chose the steps of DFT's relaxations. The highest saddle was converged on DFT's forces, has a negative curvature along its mode, and was relaxed to both sides. The energies of the other sites and tops are r²SCAN's single points at structures that the potential relaxed, and so are too high, and can lie over the converged saddle. The chain's neighbours and jumps are all the potential's, and its sample of places is spread evenly over the potential's ranking.", "lab_check": "This sort of case hasn't been checked against measurements. For H in metallic glasses, the same calculation mostly gave barriers that were too high, by 30 to 80%, and too low a D.", "known_errors": "Six cells with H, O or F were repeated in r²SCAN in four ways: on a 3×3×3 mesh, at 600 eV with more exact PAW files, relaxed on the final settings, and in a second program (our DFT code). The activation energy of diffusion moved by at most 0.08 eV or 6%, and the solution energy by at most 0.03 eV or 14% for H, and 0.11 eV or 3% for O and F. The search can err by more. A harder map, from another seed, changed neither energy in three cells with H. In six with O or F it left the solution energy alone, and changed the activation energy by −7 to +3%, or once by −13% through a fall of the glass's own. In three with Cl it moved the solution energy by −0.9 to +0.2 eV (up to 70%), and the activation energy by −8 to +39%. Relaxing four more sites in DFT gave a lower total energy in 2 of 12 cells with O or F, by 8 and 24% of the activation energy, perhaps through falls of the glass's own. No other guest had these tests. They came before a further search, with the guest in each host atom's place, which a cell names if it had it. Between the cells of one glass, the activation energy of diffusion has a standard deviation of about 15%. The solution energy's is 0.06 eV for H in alloys and 0.2 eV in nitrides and carbides (of a typical 0.4 eV), 0.2 to 0.3 eV for N, O and F (about 10%), 0.3 to 0.4 eV for B, C and Cl (35 to 50%), and 0.2, 0.45 and 0.7 eV for He, S and Ar (about 20%). Br's is 0.7 eV, as large as its typical value. A smaller difference between two hosts may be chance.", "the_host": {"cells": "3 periodic cells with no surface, chosen from four or five for a low energy and no strong Bragg peak, though so small a cell can be partly ordered or demixed. Learned potentials quenched them from the melt (PET-MAD-S 1.6 at about 300 K/ps), with springs to keep hot anions from pairing. The learned PET-MAD-S 1.6 annealed each briefly and kept whichever of 520 or more local disturbances, swaps of unlike atoms among them, lowered it, and r²SCAN relaxed it to about zero stress, in our DFT code, which also gave its density and modulus. Such a glass can still settle further, and a deposited film can be more porous, less pure or crystalline.", "atoms_in_a_cell": {"N": 36, "W": 72}, "density_g_cm3": 16.05, "rough_bulk_modulus_GPa": 280.0}, "definitions": "The guest is one added, neutral atom in a cell of fixed size. No atom is taken out, so a slow reaction with the film could end lower. Its solution energy is that of the lowest site found, over the glass and one atom's share of N₂ gas, in the same method. The activation energy of permeation is that of the highest saddle on the lowest chain of hops found that repeats without end, in whichever direction is easiest, from the same zero, and can be negative. That of diffusion is the difference of the two. Both are for a dilute guest that has found the lowest site, with no pores, surfaces or other guests, and none of the three includes vibrations. A chain restores the glass once in each period, so any easier way that leaves it changed, as by trading places with its atoms, is missed. Sites at which the potential shows that the glass has had a fall of its own aren't used. Where DFT still finds that the glass's moves at the site or the saddle lower it without the guest, that energy counts from the lower glass. The guest's own damage can hide such a fall, and none is taken out of the total energies of the chain and the other places. Vibrations are the guest's own, harmonic, with the host held, and at the saddle the two highest count. All three can be real there, since the unstable mode also moves the host. A zero-point term is to be added to its energy. D can be off by several orders of magnitude, and by most when cold. It's the chain's mean squared jump times the quantum harmonic rate from the lowest site over the highest saddle, with no tunnelling, no other sites filled and no other saddles. Its mean over the cells is geometric. A partial volume comes from the rise in pressure and the host's rough bulk modulus, and so does the estimated change at a relaxed volume, which isn't included in any value. Neighbours are at most 15% farther than the nearest atom, or 28% once each distance is divided by the sum of the two covalent radii. atoms_near gives the x, y and z from the guest, in Å, of the atoms within 3.4 Å. Charges are Bader's.", "means_over_the_cells": {"solution_energy_eV": {"r²SCAN": -1.4, "PBEsol": -1.68, "RPBE": -0.88}, "activation_energy_of_permeation_eV": {"PBEsol": 0.87, "RPBE": 1.49}, "activation_energy_of_diffusion_eV": {"r²SCAN": 2.6, "PBEsol": 2.59, "RPBE": 2.4}, "zero-point_terms_eV": {"r²SCAN": {"solution_energy": 0.02, "activation_energy_of_permeation": 0.0, "activation_energy_of_diffusion": -0.02}}, "log10_of_D_in_m²_per_s": {"25 °C": {"r²SCAN": -50.5, "PBEsol": -50.3, "RPBE": -47.1, "spread": 3.4}, "100 °C": {"r²SCAN": -41.6, "PBEsol": -41.5, "RPBE": -39.0, "spread": 2.7}, "400 °C": {"r²SCAN": -26.0, "PBEsol": -25.9, "RPBE": -24.5, "spread": 1.5}}, "log10_of_the_ideal_gas's_pressure_in_bar_that_half_fills_the_lowest_site": {"25 °C": {"r²SCAN": -38.4, "PBEsol": -47.6, "RPBE": -20.7, "spread": 26.8}, "100 °C": {"r²SCAN": -28.8, "PBEsol": -36.2, "RPBE": -14.7, "spread": 21.4}, "400 °C": {"r²SCAN": -12.0, "PBEsol": -16.0, "RPBE": -4.1, "spread": 11.9}}}, "methods_agree_on_the_sign_of": {"solution_energy": true, "activation_energy_of_permeation": true}, "methods'_spread_as_a_%_of_the_activation_energy_of_diffusion": 8, "by_cell": {"cell 1": {"search": "On the potential, 220 starts, 100 shakes of the lower sites and 783 rough paths gave sites at 157 places over 1 Å apart, and 44 saddles. No saddles were found to join 6 of the paths that were refined, which count by their highest points.", "solution_energy_eV": {"r²SCAN": -1.39, "PBEsol": -1.61, "RPBE": -0.89}, "activation_energy_of_permeation_eV": {"r²SCAN": 1.92, "PBEsol": 1.7, "RPBE": 2.21}, "activation_energy_of_diffusion_eV": {"r²SCAN": 3.31, "PBEsol": 3.31, "RPBE": 3.09}, "r²SCAN": {"lowest_site": {"neighbours_Å": "W 2.02, W 2.08, W 2.09, W 2.09", "charge_e": -1.42, "cell's_moment_μB": {"with_the_guest": 0.0, "glass_alone": 0.0}, "wavenumbers_per_cm": "481, 548, 636", "partial_volume_Å³": 1.5, "estimated_change_at_a_relaxed_volume_eV": -0.02, "host's_largest_move_Å": "N 1.36", "without_the_guest": "the glass relaxes to another state, at -0.37 eV on the searches' settings, and with only some of those moves to one at -0.40", "atoms_near": "W -1.65 -0.69 0.94; W 1.50 -0.06 1.44; W 1.27 -1.04 -1.28; W 1.12 1.67 -0.55; N 1.43 -2.04 0.64; N -0.27 2.81 0.38; N -0.34 -2.18 -1.86; N -1.54 1.32 -2.12; W -1.94 -0.78 -2.16; N -1.59 0.58 2.76; W 0.26 -2.42 2.31; W 0.20 1.18 -3.17"}, "highest_saddle": {"neighbours_Å": "W 1.91, W 1.92, W 2.00", "charge_e": -1.38, "cell's_moment_μB": {"with_the_guest": 0.0, "glass_alone": 0.0}, "wavenumbers_per_cm": "280i, 533, 878", "partial_volume_Å³": 9.3, "estimated_change_at_a_relaxed_volume_eV": -0.16, "host's_largest_move_Å": "N 1.29", "without_the_guest": "the glass relaxes to another state, at -0.40 eV on the searches' settings", "atoms_near": "W -0.34 1.41 -1.23; W -0.87 -1.61 0.57; W 1.87 -0.39 0.62; N 1.91 1.33 -0.83; W 0.51 -1.78 -1.87; W 0.26 0.56 2.62; W -2.46 0.92 0.71; N -2.57 -1.18 -0.42; N 2.37 -1.69 -0.90; N 2.09 1.18 1.88"}, "total_energies_over_the_lowest_site's_on_the_searches'_settings_eV": {"an_even_sample_of_the_places": [["5 W", 1.15], ["5 W", 2.02], ["5 W", 2.41], ["5 W", 2.0], ["5 W", 2.65], ["5 W", 3.16], ["5 W", 3.48], ["1 N, 2 W", 4.34], ["1 N, 3 W", 4.25], ["1 N, 4 W", 5.84]], "one_period_of_the_chain": [{"from": "5 W", "site_eV": 0.75, "jump_Å": 2.4, "through": "4 W", "converged_saddle_eV": 3.25}, {"from": "4 W", "site_eV": 2.42, "jump_Å": 1.4, "through": "4 W", "top_eV": 2.61}, {"from": "5 W", "site_eV": 2.61, "jump_Å": 1.6, "through": "4 W", "top_eV": 2.64}, {"from": "4 W", "site_eV": 0.53, "jump_Å": 2.7, "through": "3 W", "rough_path's_top_eV": 2.17}, {"from": "4 W", "site_eV": 1.66, "jump_Å": 0.6, "through": "4 W", "top_eV": 2.19}, {"from": "3 W", "site_eV": 1.64, "jump_Å": 2.0, "through": "3 W", "top_eV": 1.96}, {"from": "5 W", "site_eV": 0.75, "jump_Å": 1.0, "saddle": "none on the potential"}, {"from": "4 W", "site_eV": 2.08, "jump_Å": 1.2, "through": "4 W", "top_eV": 2.6}, {"from": "5 W", "site_eV": 1.99, "jump_Å": 1.9, "through": "3 W", "top_eV": 2.25}, {"from": "4 W", "site_eV": 1.08, "jump_Å": 3.1, "through": "5 W", "top_eV": 3.15}, {"from": "5 W", "site_eV": 2.07, "jump_Å": 1.1, "through": "4 W", "top_eV": 2.48}, {"from": "5 W", "site_eV": 2.55, "jump_Å": 1.8, "through": "3 W", "top_eV": 2.86}, {"from": "5 W", "site_eV": 1.14, "jump_Å": 2.3, "through": "3 W", "top_eV": 2.73}, {"from": "6 W", "site_eV": 0.95, "jump_Å": 0.0, "through": "6 W", "top_eV": 1.42}]}}}, "cell 2": {"search": "On the potential, 220 starts, 100 shakes of the lower sites and 482 rough paths gave sites at 159 places over 1 Å apart, and 63 saddles. No saddles were found to join 22 of the paths that were refined, which count by their highest points.", "solution_energy_eV": {"r²SCAN": -1.37, "PBEsol": -1.59, "RPBE": -0.82}, "no_activation_energy": "DFT converged no saddle at the highest top of the lowest chain. r²SCAN's single point at the potential's structure for that top lies 3.39 eV over the lowest site, in total energy on the searches' settings.", "r²SCAN": {"lowest_site": {"neighbours_Å": "W 2.09, W 2.09, W 2.09, W 2.14, W 2.19", "charge_e": -1.51, "cell's_moment_μB": {"with_the_guest": 0.0, "glass_alone": 0.0}, "wavenumbers_per_cm": "511, 519, 662", "partial_volume_Å³": 4.9, "estimated_change_at_a_relaxed_volume_eV": -0.06, "host's_largest_move_Å": "W 0.84", "without_the_guest": "the glass relaxes to another state, at -0.72 eV on the searches' settings", "atoms_near": "W 0.27 -1.65 1.25; W -0.80 -0.93 -1.69; W 0.03 1.85 -0.98; W -1.56 1.06 1.00; W 2.12 0.40 0.32; N -1.58 -0.90 1.99; N 1.13 -1.62 -2.08; N 0.03 0.85 -2.76; N 2.39 -1.60 0.27; N -2.02 2.13 -0.70; N -0.21 1.25 2.74; W 0.58 2.79 1.59"}, "total_energies_over_the_lowest_site's_on_the_searches'_settings_eV": {"an_even_sample_of_the_places": [["4 W", 1.35], ["5 W", 2.37], ["6 W", 2.08], ["4 W", 2.2], ["5 W", 2.93], ["5 W", 3.5], ["1 N, 3 W", 3.91], ["1 N, 4 W", 4.61], ["1 N, 3 W", 5.35], ["1 N, 4 W", 5.43]]}}}, "cell 3": {"search": "On the potential, 220 starts, 100 shakes of the lower sites and 367 rough paths gave sites at 157 places over 1 Å apart, and 58 saddles. No saddles were found to join 8 of the paths that were refined, which count by their highest points.", "solution_energy_eV": {"r²SCAN": -1.46, "PBEsol": -1.83, "RPBE": -0.94}, "activation_energy_of_permeation_eV": {"r²SCAN": 0.43, "PBEsol": 0.03, "RPBE": 0.77}, "activation_energy_of_diffusion_eV": {"r²SCAN": 1.89, "PBEsol": 1.86, "RPBE": 1.7}, "r²SCAN": {"lowest_site": {"neighbours_Å": "W 2.10, W 2.12, W 2.12, W 2.16, W 2.21, W 2.22", "charge_e": -1.62, "cell's_moment_μB": {"with_the_guest": 0.0, "glass_alone": 0.0}, "wavenumbers_per_cm": "468, 490, 555", "partial_volume_Å³": 3.5, "estimated_change_at_a_relaxed_volume_eV": -0.04, "host's_largest_move_Å": "W 0.16", "without_the_guest": "the glass relaxes back", "atoms_near": "W 1.24 0.29 1.67; W -1.58 -0.59 1.28; W -0.37 2.08 -0.22; W -0.69 -1.02 -1.78; W 1.07 -1.93 0.13; W 1.76 0.45 -1.28; W -2.77 0.62 -1.44; N -0.21 -2.93 -1.34; N 2.53 -1.28 1.55"}, "highest_saddle": {"neighbours_Å": "W 1.96, W 2.00, W 2.25, W 2.30, W 2.33", "charge_e": -1.54, "cell's_moment_μB": {"with_the_guest": 0.0, "glass_alone": 0.0}, "wavenumbers_per_cm": "99i, 328, 815", "partial_volume_Å³": 6.3, "estimated_change_at_a_relaxed_volume_eV": -0.09, "host's_largest_move_Å": "W 0.42", "without_the_guest": "the glass relaxes back", "atoms_near": "W 1.87 -0.18 0.56; W -2.00 0.02 -0.16; W 0.16 -2.16 -0.60; W -0.51 1.30 1.83; W -0.13 -0.10 -2.32; W 0.00 2.35 -0.87; N -1.58 -1.40 -1.53; W -0.73 -1.65 1.92; N 0.12 3.07 1.04"}, "total_energies_over_the_lowest_site's_on_the_searches'_settings_eV": {"an_even_sample_of_the_places": [["5 W", 0.61], ["6 W", 1.36], ["4 W", 1.83], ["6 W", 1.95], ["5 W", 1.69], ["4 W", 2.78], ["4 W", 3.05], ["1 N, 4 W", 3.76], ["1 N, 3 W", 3.74], ["1 N, 3 W", 4.96]], "one_period_of_the_chain": [{"from": "6 W", "site_eV": 2.02, "jump_Å": 0.9, "through": "5 W", "converged_saddle_eV": 1.92}, {"from": "5 W", "site_eV": 1.62, "jump_Å": 0.4, "through": "5 W", "top_eV": 1.93}, {"from": "5 W", "site_eV": 1.9, "jump_Å": 1.9, "through": "5 W", "top_eV": 2.01}, {"from": "7 W", "site_eV": 0.62, "jump_Å": 1.1, "through": "5 W", "top_eV": 1.12}, {"from": "5 W", "site_eV": 0.82, "jump_Å": 1.1, "through": "4 W", "top_eV": 1.63}, {"from": "5 W", "site_eV": 1.38, "jump_Å": 1.5, "through": "4 W", "top_eV": 1.99}, {"from": "6 W", "site_eV": 1.2, "jump_Å": 0.5, "through": "6 W", "top_eV": 1.13}, {"from": "5 W", "site_eV": 0.88, "jump_Å": 1.1, "through": "4 W", "top_eV": 1.48}, {"from": "5 W", "site_eV": 1.28, "jump_Å": 1.3, "through": "4 W", "top_eV": 1.87}, {"from": "4 W", "site_eV": 0.41, "jump_Å": 1.6, "through": "5 W", "top_eV": 1.24}, {"from": "5 W", "site_eV": 0.48, "jump_Å": 0.1, "through": "5 W", "top_eV": 1.14}, {"from": "5 W", "site_eV": 0.86, "jump_Å": 1.6, "saddle": "none on the potential"}, {"from": "4 W", "site_eV": 1.77, "jump_Å": 1.4, "through": "4 W", "top_eV": 1.92}, {"from": "5 W", "site_eV": 1.37, "jump_Å": 1.5, "through": "5 W", "top_eV": 1.8}, {"from": "5 W", "site_eV": 1.27, "jump_Å": 0.0, "saddle": "none on the potential"}, {"from": "5 W", "site_eV": 1.19, "jump_Å": 2.1, "through": "3 W", "converged_saddle_eV": 1.65}, {"from": "4 W", "site_eV": 0.96, "jump_Å": 0.2, "saddle": "none on the potential"}, {"from": "4 W", "site_eV": 0.9, "jump_Å": 1.0, "through": "4 W", "top_eV": 1.58}, {"from": "5 W", "site_eV": 1.63, "jump_Å": 1.0, "through": "5 W", "top_eV": 1.93}]}}}}, "doubts": ["The chain is one on which the added N atom itself travels. Trading places with the host's own N wasn't searched, and may be easier.", "Some of these results are doubtful; see the notes after them."], "notes_on_the_results": {"doubts": ["In cell 1, some or all of the glass's moves at the lowest site lead, without the guest, to a state 0.39 eV lower in r²SCAN. That energy counts from the lower glass, and the values that rest on it are unsure by as much.", "In cell 1, some or all of the glass's moves at the highest saddle lead, without the guest, to a state 0.39 eV lower in r²SCAN. That energy counts from the lower glass, and the values that rest on it are unsure by as much.", "In cell 2, some or all of the glass's moves at the lowest site lead, without the guest, to a state 0.70 eV lower in r²SCAN. That energy counts from the lower glass, and the values that rest on it are unsure by as much.", "The mean activation energies are over only 2 of the 3 cells."]}, "run_times": ["r²SCAN relaxation of the glass alone, in VASP, 3 runs (108 atoms): 594 to 3,598 s each on 16 vCPUs (Intel Xeon).", "a map of the guest's sites and hops on the learned potential PET-MAD-S 1.6, 3 runs (109 atoms): 2,993 to 6,095 s each on 32 vCPUs (Intel Xeon).", "r²SCAN single points, relaxations and vibrations at the guest's sites, in VASP, 3 runs (109 atoms): 2,426 to 4,005 s each on 32 vCPUs (AMD EPYC, Intel Xeon).", "final r²SCAN single point without spin, in VASP, 11 runs (108 to 109 atoms): 782 to 2,574 s each on 32 vCPUs (AMD EPYC, Intel Xeon).", "final r²SCAN single point with spin, in VASP, 3 runs (108 atoms): 2,377 to 2,648 s each on 32 vCPUs (AMD EPYC, Intel Xeon).", "r²SCAN single points with and without spin, in VASP, 8 runs (108 to 109 atoms): 442 to 1,022 s each on 16 vCPUs (AMD EPYC, Intel Xeon).", "final PBEsol single point without spin, in VASP, 11 runs (108 to 109 atoms): 405 to 732 s each on 32 vCPUs (AMD EPYC, Intel Xeon).", "final RPBE single point without spin, in VASP, 11 runs (108 to 109 atoms): 447 to 977 s each on 32 vCPUs (AMD EPYC, Intel Xeon).", "r²SCAN relaxation of the glass with its guest taken out, in VASP, 12 runs (108 atoms): 532 to 2,045 s each on 16 vCPUs (AMD EPYC, Intel Xeon).", "r²SCAN single points, saddles and vibrations along the guest's chains of hops, in VASP, 3 runs (109 atoms): 7,088 to 15,868 s each on 32 vCPUs (AMD EPYC).", "r²SCAN single points of the guest's gas or crystal, in VASP (2 atoms): 238 s on 16 vCPUs (Intel Xeon).", "PBEsol single points of the guest's gas or crystal, in VASP (2 atoms): 214 s on 16 vCPUs (AMD EPYC).", "RPBE single points of the guest's gas or crystal, in VASP (2 atoms): 328 s on 16 vCPUs (AMD EPYC)."]}